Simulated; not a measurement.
{"step": "Ta(NH3)F3* → Ta(NH2)(HF)F2*", "face": "ε-TaN(10-11)", "about": "Part of a network of reactions for the thermal atomic layer deposition of TaN on itself. The slab was cut from the crystal at rev-vdW-DF2's lattice (a = 5.210, c = 2.913 Å), and is 9.2 Å thick, with its lowest 58% of atoms held and N outermost. In rev-vdW-DF2 it had the lowest surface energy of 12 endings with the film's own formula, of 4 low-index faces that aren't polar, each in its smallest cell. In rev-vdW-DF2's tests of this slab with Cl, CO and an adatom, a finer k-mesh than the energies' moved an energy of adsorption by up to 0.02 eV (0.7%), a wider cell (where the site was the same) by 0.006 eV (0.3%), and more held layers by 0.03 eV (1.1%), where the percentages are of those energies' mean size. Vibrations are taken on a rigid slab, so by the reduced mass the stretch of a bond to one of its N, other than H's, can be a quarter or more too low. The film is taken to be this form of the crystal, though it may grow in another, or be amorphous.", "method": "Plane-wave PAW DFT in our DFT code. rev-vdW-DF2 made the structures and vibrations, from starts that learned potentials proposed, and r²SCAN+rVV10, optB88-vdW and RPBE are single points on those structures. optB88-vdW is close kin to rev-vdW-DF2, so their agreement shows little, and RPBE has no dispersion, so it binds large fragments too weakly. A star marks what is adsorbed. Each fragment is alone in its cell on a clean face, where a film that grows is crowded and rough. Energies are electronic, with no zero-point energy unless they say so. The slab is Ta48N48, with its lowest 56 atoms held, in a cell of 1.12 nm² by 25 Å, with a dipole correction. Its k-mesh is 2×2 shifted for structures and 3×3 shifted for energies, which are extrapolated from a Gaussian smearing of 0.2 eV. Each energy had a search for lower electronic states. rev-vdW-DF2's also tested for a magnet, and the other methods have spin only where it found one. Wavenumbers are with the slab held still, so by the reduced mass the stretch of a bond to one of its atoms is too low, by up to about half where that atom is much the lighter. Reactants and products are each at their lowest found, and apart, from runs that aren't among those timed here. Atoms count as bonded within 1.22 times the sum of their covalent radii plus 0.1 Å, and hollows of different stacking aren't told apart.", "search": "The learned potential PET-MAD began 18 scans and 40 guesses with the bonds half made, and refined the lowest, which it also tried at 24 other places. Another learned potential climbed from 32 copies of the lowest tops. DFT tried 2 of the lowest paths, and a lower one may exist. Moves between sites and conformers are taken to be faster than the step. One calculator jumped between all these structures, which is the likely cause of any warning on its trajectory's energy.", "known_errors": ["Against 15 barriers of small molecules on Ru, Rh, Ir and NiAl, derived from measurements (three are those of functionals that match molecular beams, one of them RPBE), the mean absolute error was 0.41 eV (46% of the mean size) in rev-vdW-DF2, 0.50 (55%) in r²SCAN+rVV10, 0.35 (39%) in optB88-vdW and 0.16 (18%) in RPBE. On average rev-vdW-DF2 put the 7 from the gas 0.56 eV (77%) too low, the 5 splittings on the surface 0.29 eV (31%) too low and the 3 recombinations 0.28 eV (22%) too high. In rev-vdW-DF2, 29 differences between them of over 0.2 eV (0.87 on average) were 58% off, and 86% had the right sign. So rev-vdW-DF2 missed our pass mark (0.2 eV and 25%, with differences under 50% off and 85% right in sign). RPBE met it. Trends between faces are barely tested. No measured case had a halogen, a precursor or a large ligand, or was on Mo or a silicide.", "In all 26 whole reactions that were checked against tabulated enthalpies (of metal halides, carbonyls and RuO₄), all four methods put the way from the gaseous precursor to the film too far uphill, by a mean 1.6 to 1.9 eV a molecule (47% to 57% of the mean size). Their spread doesn't show this error, and how it's shared among the steps is unknown.", "A random 162 steps were searched again on PET-MAD alone, about three times as hard and from another seed. In rev-vdW-DF2 its top was over 0.1 eV lower (about 14% of a typical barrier) in 24, and that much higher in 11. Only 10 of the lower ones were converged saddles that lead to the products, and those were at most 0.5 eV lower.", "As a test of the program alone, VASP made r²SCAN+rVV10 single points on the same structures for 1099 steps of smaller fragments without spin. Its barriers differed from our DFT code's by a mean 0.004 eV (0.6% of their mean size), and by at most 0.03."], "outcome": "The top is a saddle that was converged on DFT's forces, with a negative curvature along its mode. DFT relaxations from its two sides gave the structures before and after it. Those could stop at 0.05 eV/Å, so either may be a shelf and no true minimum.", "reaction_energy_eV": {"rev-vdW-DF2": 1.17, "r²SCAN+rVV10": 1.29, "optB88-vdW": 1.25, "RPBE": 1.34, "range": "0.17 eV, 13% of their mean size (0.12 eV without RPBE)", "signs": "agree"}, "in_rev-vdW-DF2": {"apart": {"Ta(NH3)F3*": "Ta to 2 N and 4 Ta; F to 1 Ta (×2)", "Ta(NH2)(HF)F2*": "Ta to 2 N and 4 Ta; F to 1 Ta; N to 2 Ta"}, "along_the_path": {"before": {"eV_against_the_top_on_the_structures_mesh": -1.5, "parting_N5–H8_Å": 1.03, "forming_F4–H8_Å": 2.57, "bonded": "Ta to 2 N and 4 Ta; F to 1 Ta (×2)"}, "top": {"eV_against_the_top_on_the_structures_mesh": 0.0, "parting_N5–H8_Å": 1.86, "forming_F4–H8_Å": 0.98, "bonded": "Ta to 2 N and 4 Ta; F to 1 Ta (×2); N to 1 Ta"}, "after": {"eV_against_the_top_on_the_structures_mesh": -0.29, "parting_N5–H8_Å": 3.48, "forming_F4–H8_Å": 0.96, "bonded": "Ta to 2 N and 5 Ta; F to 1 Ta; N to 1 Ta"}}, "at_the_top": {"bonds_to_the_slab_Å": {"Ta1–N(s)": [2.09, 2.14], "Ta1–Ta(s)": [2.61, 2.98, 3.43, 3.49], "F2–Ta(s)": [2.6], "F3–Ta(s)": [2.08], "N5–Ta(s)": [2.44]}, "own_bonds_Å": {"Ta1–F2": 1.99, "Ta1–F3": 2.27, "Ta1–F4": 2.41, "Ta1–N5": 2.18, "N5–H6": 1.03, "N5–H7": 1.02, "F4–H8": 0.98}, "bader_charge_e": -0.03, "bader_charges_e": {"Ta1": 2.04, "F2": -0.73, "F3": -0.76, "F4": -0.72, "N5": -1.29, "H6": 0.39, "H7": 0.37, "H8": 0.67}, "work_function_eV": {"clean": 4.28, "with_it": 4.05}, "d_band_centre_of_the_bonded_atoms_when_clean_eV": 0.9, "largest_move_of_a_slab_atom_Å": 0.24, "wavenumbers_cm-1": "22 75 105 113 119 138 169 170 198 220 249 265 394 448 482 532 640 661 812 839 1488 3040 3347 3447", "structure_Å": "Ta1 0.00 0.00 0.98; F2 -1.56 0.98 1.71; F3 2.09 -0.84 1.28; F4 0.35 -0.11 3.36; N5 1.19 1.73 1.57; H6 0.74 2.58 1.91; H7 2.19 1.76 1.77; H8 0.82 0.71 3.08; Ta(s) -1.06 -0.44 -1.37; Ta(s) 0.89 2.23 -0.79; N(s) 0.99 0.17 -0.85; Ta(s) 3.14 -0.45 -0.47; Ta(s) -2.20 2.17 -0.51; N(s) -0.53 -1.92 0.18"}}, "doubts": ["Some of these results are doubtful; see the notes after them."], "notes_on_the_results": {"doubts": ["On a rigid slab the saddle has no imaginary mode, so its lowest one is left out of the rates."]}, "run_times": ["a search for a fragment's poses with the learned potential PET-MAD (104 atoms): 971 s on 16 vCPUs (Intel Xeon).", "a search for a step's saddles with the learned potential PET-MAD (104 atoms): 2,313 s on 16 vCPUs (AMD EPYC).", "rev-vdW-DF2 search for a saddle and its ends in our DFT code, with the learned potential PET-MAD choosing the steps, 2 runs (104 atoms): 2,601 to 2,892 s each on 16 vCPUs (AMD EPYC, Intel Xeon).", "rev-vdW-DF2 relaxation of a slab in our DFT code (96 atoms): 72 s on 16 vCPUs (AMD EPYC).", "rev-vdW-DF2 single point on a slab in our DFT code, with a search for lower electronic states, 3 runs (96 to 104 atoms): 51 to 1,229 s each on 16 vCPUs (Intel Xeon).", "r²SCAN+rVV10 single point on a slab in our DFT code, with a search for lower electronic states, 2 runs (96 to 104 atoms): 514 to 1,236 s each on 16 vCPUs (Intel Xeon).", "optB88-vdW single point on a slab in our DFT code, with a search for lower electronic states, 2 runs (96 to 104 atoms): 78 to 173 s each on 16 vCPUs (AMD EPYC, Intel Xeon).", "RPBE single point on a slab in our DFT code, with a search for lower electronic states, 2 runs (96 to 104 atoms): 108 to 153 s each on 16 vCPUs (Intel Xeon).", "searches for saddles and their ends with a learned potential, and not DFT (104 atoms): 63 s on one shared H100.", "rev-vdW-DF2 force constants of an adsorbate by finite differences in our DFT code, 2 runs (104 atoms): 502 to 575 s each on 16 vCPUs (AMD EPYC)."]}